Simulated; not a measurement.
{"formula": "NbB", "space_group": "Cmcm", "property": "optical response and colour of a metal", "method": {"name": "r²SCAN", "program": "dft", "known_error": "In our tests on 21 metals, its reflectance near 633 nm missed the measured one by 4 percentage points in the median, but by 19 to 28 in copper, TiN and AuAl₂, and in an earlier test by 38 in VN."}, "notes": ["The spectrum is that of independent particles, without local fields or spin–orbit coupling. The free electrons' damping isn't calculated, but taken as 0.1 eV. The transitions between bands are smeared by 0.1 eV, and their lifetimes, which would smooth peaks and dips, are left out.", "A reflectance is a flat surface's at normal incidence, and the colour is that of its mirror reflection in daylight. They and ε are means over polarisations. The film is free-standing and has that mean ε, and the sunlight is AM1.5G. The sphere is far smaller than the wavelength, and a value for a range is a mean over photon energy. The dip is the lowest clear local minimum from 390 to 750 nm, and its place is only rough.", "The lowest plasmon is taken as the first energy at which ε₁ rises through zero with an ε₂ under 2, or under 5 if that zero is sharp. The strongest peak of energy loss can lie far higher. Over 8 eV ε₁ often grazes zero, so the plasmon can be many eV wide, and another zero could have counted. Its energy hasn't been tested against measurement."], "structure": {"cell": {"a": 3.299, "b": 8.744, "c": 3.166}, "sites": [["Nb", "4c", 0, 0.1453, 0.25], ["B", "4c", 0, 0.4417, 0.25]], "relaxed_in": "r²SCAN", "starting_structure": "a measured one from the Crystallography Open Database"}, "values": {"unscreened_plasma_energy_of_free_electrons_eV": 4.88, "least_unscreened_plasma_energy_over_polarisations_eV": 4.19, "polarisation_of_plasmon_and_onset": "along c", "lowest_plasmon_eV": 22.05, "interband_onset_eV": null, "reflectance_percent": {"450 nm": 43, "550 nm": 51, "633 nm": 56, "650 nm": 56}, "permittivity_at_633_nm": {"ε1": -0.5, "ε2": 22}, "dip_in_reflectance": {"wavelength_nm": 420, "reflectance_percent": 42}, "interband_ε2": {"0.5 eV": 36, "0.75 eV": 36, "1 eV": 33, "1.25 eV": 33, "1.5 eV": 29, "2 eV": 21, "3 eV": 13, "5 eV": 14}, "plasmonic_quality_−ε1/ε2_at_633_nm": 0.02, "colour_CIELAB": {"L*": 77, "a*": 2, "b*": 8, "C*": 8}, "sunlight_absorbed_by_an_opaque_piece_percent": 43, "daylight_through_a_10_nm_film_percent": 25, "width_of_hyperbolic_range_eV": 0.0, "absorption_of_a_small_sphere_in_water_um2_per_um3": {"400 to 700 nm": 14, "700 to 1350 nm": 4.6}, "mean_interband_ε2_from_800_to_2500_nm": 34}, "ground_state": {"method": "r²SCAN", "program": "dft", "energy_above_hull_meV_per_atom": 0, "magnetic_order": "none"}, "notes_on_the_results": {"notes": ["The free electrons' plasma energy is 4.88 eV (4.2 along a, 5.2 along b and 5.2 along c). The plasmon is given for light polarised along c, where the crystal conducts best. That polarisation's ε₁ first rises through zero at 2.38 eV, but with an ε₂ of 12 that is too damped to count as a plasmon. The lowest zero that is sharp, or has little loss, is the plasmon at 22.05 eV.", "Up to 8 eV, the mean ε₂ of the transitions between bands has local peaks of 37 at 0.6 eV and 16 at 4.3 eV. For light polarised along c, the ε₂ of the transitions between bands is already over 1 at 0.3 eV, the lowest energy that is looked at, so no onset is given. A clear window, in which it stays under 1 just above the plasmon, is looked for only where the plasmon lies under 5 eV.", "At 633 nm, by axis, ε is 1.1 + 24i along a, 0.81 + 22i along b and −3.4 + 18i along c.", "The absorption of a small sphere of it in water has no strong, clear peak between 0.5 and 5 eV, but rises to 34 μm² per μm³ by 5 eV. The sphere's plasmon needs ε₁ near −3.5 and a small ε₂.", "From 0.65 eV to 2.37 eV, ε₁ is negative for one polarisation and positive for another, and that is the widest of several such stretches. But to count as hyperbolic it has to be larger in size than ε₂ in both, and no such range is 0.05 eV wide. Within that stretch it comes nearest at 0.88 eV, where ε is 13 + 37i along a, −7.4 + 36i along b and −15 + 42i along c."]}, "run_times": {"this_property": ["r²SCAN single point with independent-particle optics (4 atoms, 1,350 k-points, 26 empty bands): 7.3 min on 4 vCPUs (Intel Xeon)."]}}